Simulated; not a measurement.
{"material": "amorphous BaO on SiGe", "family": "amorphous insulators on silicon, germanium and other cubic channels", "design": {"channel": "SiGe", "host": "Ba", "guest": null, "share": 0.1, "nitrogen": 0}, "what": "one periodic stack of amorphous BaO and SiGe(001), with two interfaces", "formula": "Ba51Ge44O67Si44", "method": "A stack is periodic, with two abrupt interfaces on SiGe(001), and has no native oxide, interlayer, hydrogen or fixed charge. The insulator has just enough extra anions to take the electrons of the faces' cut bonds. The channel is an unstrained, ordered cell of eight atoms, and not a random alloy. The insulator was melted and quenched between the faces by the learned potential PET-MAD, with every mass set to 25 u, under restraints that keep the channel whole, its back bonds free of anions, the anions apart and the film unpolarised. Then r²SCAN relaxed it for up to about eight steps at one k-point, with the channel's inner planes held, and lined up the two sides by the potentials at their atoms. The insulator's edges are medians over 6 cells of the glass alone, which PET-MAD quenched and r²SCAN relaxed. They are from PBE0 with 1/ε∞ of exact exchange, in one snapshot of PET-MAD's zero-point and 300 K vibrations. The channel's edges are HSE06's at r²SCAN's lattice, with the valence edge raised as spin–orbit coupling raises r²SCAN's. The code is our DFT code, but for the channel's lattice and spin–orbit shift and the glass's ε∞, which are VASP's.", "check_against_measurements": {"summary": "This method failed its check, against internal photoemission from one group on 12 channels and photoemission from seven groups on silicon. Between channels, a change in the insulator's conduction edge over the channel's valence edge was 0.68 eV off (root mean square), where 0.5 was allowed and predicting no change gives 0.70. A change of insulator was 0.69 eV off for electrons, against 0.64, and 0.87 for holes, against 0.92. Without silica, both were about twice as far off as predicting no change. Against internal photoemission, the conduction edges of insulators other than silica lay 0.5 eV too low on silicon, on average, and 0.5 eV too high on germanium. Barriers for holes were 0.7 eV too high on average, and Al₂O₃'s and HfO₂'s on silicon 0.9 to 2.3 eV too high. Nine of the alloy channels weren't compared, SiGe among them. The channel's gap, which the barrier for electrons subtracts, is unchecked, as are the density, the permittivity and the bonds.", "properties": {}}, "caveats": ["The potential feels no long-range field, and it sets where the ions near the interface end up, and so the interface's dipole. Melting eight pairs again in r²SCAN moved their mean barriers by up to 0.7 eV, and the standard errors leave that out.", "A stack has a gap if r²SCAN gives it over 0.3 eV at its one k-point. The others are averaged in, and the mean is unsound if they are the majority.", "By our own rule, a cell is partly crystallised if its cations' strongest Bragg peak is over half a perfect crystal's. Glassy ones have 0.15 to 0.4 of it, and some lie between.", "The hybrid's gaps of these glasses can miss those of real films by about 2 eV either way. Silica's is 9.9 eV against a measured 8.9 (Afanas'ev and Stesmans, 2000)."], "this_stack": {"electron_barrier_ev": 1.3, "hole_barrier_ev": 1.516, "r2scan_gap_at_one_k_point_ev": 1.028}, "mean_of_all_stacks": {"electron_barrier_ev": 0.927, "hole_barrier_ev": 1.889, "percent_with_a_gap": 80.0}, "partly_crystallised": false, "strongest_bragg_peak_of_the_cations": 0.328, "mean_atom_of_the_channel_faces": {"bonds_to_insulator_anions": 2.0, "bonds_to_insulator_cations": 0.0, "bonds_along_the_face": 0.0, "share_with_under_four_bonds": 0.0}, "largest_force_left_ev_angstrom": 0.067, "quench_ps": 13.8, "structure_from_learned_potential": {"lattice_angstrom": [[11.106, 0.0, 0.0], [0.0, 11.106, 0.0], [0.0, 0.0, 38.654]], "sites_fractional": [["Si", 0.9716, 0.9742, 0.3611], ["Ge", 0.2614, 0.2695, 0.3593], ["Si", 0.0216, 0.512, 0.3611], ["Ge", 0.2304, 0.7317, 0.3556], ["Si", 0.522, 0.0102, 0.36], ["Ge", 0.73, 0.233, 0.3596], ["Si", 0.4818, 0.4748, 0.3569], ["Ge", 0.7545, 0.7637, 0.3584], ["Si", 0.1177, 0.3749, 0.3233], ["Ge", 0.3765, 0.1189, 0.3256], ["Si", 0.1116, 0.875, 0.3236], ["Ge", 0.3813, 0.6218, 0.3225], ["Si", 0.6182, 0.3694, 0.3223], ["Ge", 0.8788, 0.1222, 0.3246], ["Si", 0.6196, 0.8767, 0.3217], ["Ge", 0.8771, 0.6176, 0.3256], ["Si", 0.0006, 0.2472, 0.2881], ["Ge", 0.2437, 0.999, 0.2888], ["Si", 0.9977, 0.7456, 0.2878], ["Ge", 0.2457, 0.4994, 0.2872], ["Si", 0.4984, 0.2437, 0.2874], ["Ge", 0.7481, 0.002, 0.2871], ["Si", 0.5019, 0.749, 0.287], ["Ge", 0.7456, 0.4986, 0.2883], ["Si", 0.1223, 0.125, 0.2514], ["Ge", 0.3778, 0.375, 0.2514], ["Si", 0.1223, 0.625, 0.2514], ["Ge", 0.3778, 0.875, 0.2514], ["Si", 0.6223, 0.125, 0.2514], ["Ge", 0.8778, 0.375, 0.2514], ["Si", 0.6223, 0.625, 0.2514], ["Ge", 0.8778, 0.875, 0.2514], ["Si", 0.0027, 0.0, 0.2155], ["Ge", 0.2472, 0.25, 0.2155], ["Si", 0.0027, 0.5, 0.2155], ["Ge", 0.2472, 0.75, 0.2155], ["Si", 0.5027, 0.0, 0.2155], ["Ge", 0.7472, 0.25, 0.2155], ["Si", 0.5027, 0.5, 0.2155], ["Ge", 0.7472, 0.75, 0.2155], ["Si", 0.1223, 0.375, 0.1796], ["Ge", 0.3778, 0.125, 0.1796], ["Si", 0.1223, 0.875, 0.1796], ["Ge", 0.3778, 0.625, 0.1796], ["Si", 0.6223, 0.375, 0.1796], ["Ge", 0.8778, 0.125, 0.1796], ["Si", 0.6223, 0.875, 0.1796], ["Ge", 0.8778, 0.625, 0.1796], ["Si", 0.0027, 0.25, 0.1437], ["Ge", 0.2472, 0.0, 0.1437], ["Si", 0.0027, 0.75, 0.1437], ["Ge", 0.2472, 0.5, 0.1437], ["Si", 0.5027, 0.25, 0.1437], ["Ge", 0.7472, 0.0, 0.1437], ["Si", 0.5027, 0.75, 0.1437], ["Ge", 0.7472, 0.5, 0.1437], ["Si", 0.1223, 0.125, 0.1077], ["Ge", 0.3778, 0.375, 0.1077], ["Si", 0.1223, 0.625, 0.1077], ["Ge", 0.3778, 0.875, 0.1077], ["Si", 0.6223, 0.125, 0.1077], ["Ge", 0.8778, 0.375, 0.1077], ["Si", 0.6223, 0.625, 0.1077], ["Ge", 0.8778, 0.875, 0.1077], ["Si", 0.008, 0.9948, 0.0732], ["Ge", 0.2486, 0.2507, 0.0709], ["Si", 0.9999, 0.5035, 0.071], ["Ge", 0.2542, 0.746, 0.0717], ["Si", 0.5028, 0.9996, 0.0709], ["Ge", 0.751, 0.2487, 0.0723], ["Si", 0.503, 0.4997, 0.0718], ["Ge", 0.7482, 0.7498, 0.0709], ["Si", 0.1187, 0.376, 0.0359], ["Ge", 0.3862, 0.1321, 0.0344], ["Si", 0.1326, 0.8765, 0.0373], ["Ge", 0.3828, 0.6218, 0.0341], ["Si", 0.6303, 0.3802, 0.0372], ["Ge", 0.8875, 0.1212, 0.0389], ["Si", 0.6205, 0.8714, 0.0345], ["Ge", 0.8843, 0.6349, 0.0335], ["Si", 0.0188, 0.2292, 0.0029], ["Ge", 0.2399, 0.0192, 0.9997], ["Si", 0.0327, 0.744, 0.0003], ["Ge", 0.2339, 0.5102, 0.9989], ["Si", 0.5365, 0.2397, 0.0015], ["Ge", 0.7493, 0.0102, 0.0023], ["Si", 0.5222, 0.7271, 0.9978], ["Ge", 0.7401, 0.518, 0.9993], ["O", 0.6448, 0.5109, 0.4759], ["O", 0.4428, 0.3697, 0.8803], ["Ba", 0.3162, 0.2088, 0.598], ["O", 0.5234, 0.6714, 0.7193], ["Ba", 0.0868, 0.995, 0.7506], ["O", 0.8466, 0.5286, 0.5514], ["O", 0.107, 0.2569, 0.9006], ["Ba", 0.3728, 0.5156, 0.6917], ["O", 0.9814, 0.4687, 0.3991], ["O", 0.7019, 0.7376, 0.4008], ["Ba", 0.5219, 0.9914, 0.9435], ["O", 0.8133, 0.3517, 0.8809], ["O", 0.9567, 0.9284, 0.881], ["O", 0.3679, 0.3093, 0.5025], ["Ba", 0.5003, 0.9618, 0.7629], ["O", 0.9711, 0.8487, 0.7115], ["O", 0.2817, 0.6325, 0.5589], ["Ba", 0.9743, 0.9361, 0.4874], ["O", 0.0459, 0.4569, 0.8231], ["Ba", 0.5591, 0.5658, 0.5991], ["Ba", 0.0501, 0.6814, 0.5467], ["O", 0.6086, 0.0085, 0.7088], ["O", 0.9051, 0.882, 0.5508], ["Ba", 0.2421, 0.7429, 0.9368], ["Ba", 0.4429, 0.1501, 0.6872], ["O", 0.7711, 0.2696, 0.4023], ["Ba", 0.748, 0.2439, 0.7603], ["O", 0.7638, 0.5083, 0.7619], ["O", 0.3351, 0.5639, 0.4557], ["Ba", 0.8077, 0.7365, 0.7529], ["Ba", 0.6041, 0.2141, 0.8503], ["O", 0.0091, 0.8165, 0.9654], ["O", 0.5995, 0.78, 0.5707], ["O", 0.6784, 0.634, 0.6462], ["Ba", 0.1283, 0.6328, 0.4397], ["O", 0.1912, 0.9846, 0.4697], ["O", 0.1208, 0.6293, 0.9893], ["Ba", 0.5471, 0.5318, 0.919], ["O", 0.8085, 0.3132, 0.6626], ["O", 0.3018, 0.0766, 0.737], ["Ba", 0.6899, 0.9756, 0.5442], ["O", 0.1301, 0.1398, 0.9907], ["O", 0.6264, 0.6305, 0.9863], ["O", 0.5387, 0.5216, 0.3924], ["Ba", 0.7991, 0.938, 0.8322], ["O", 0.2278, 0.2377, 0.4029], ["Ba", 0.8337, 0.5498, 0.8437], ["O", 0.5021, 0.3526, 0.7221], ["O", 0.212, 0.0361, 0.5684], ["Ba", 0.5355, 0.8088, 0.6687], ["O", 0.7768, 0.9905, 0.9578], ["Ba", 0.234, 0.5218, 0.6117], ["Ba", 0.0312, 0.3099, 0.6845], ["Ba", 0.9063, 0.4285, 0.6077], ["O", 0.9565, 0.7822, 0.7996], ["O", 0.7857, 0.2079, 0.5681], ["O", 0.7259, 0.9194, 0.4831], ["Ba", 0.818, 0.7717, 0.6083], ["Ba", 0.4192, 0.3588, 0.4402], ["O", 0.5101, 0.2851, 0.9628], ["Ba", 0.7442, 0.2524, 0.936], ["Ba", 0.7188, 0.9749, 0.4238], ["O", 0.0174, 0.6349, 0.617], ["O", 0.6195, 0.1158, 0.3706], ["Ba", 0.9989, 0.2427, 0.4245], ["O", 0.2658, 0.4806, 0.955], ["O", 0.376, 0.3813, 0.3689], ["O", 0.8092, 0.1484, 0.8142], ["O", 0.1025, 0.2938, 0.6192], ["Ba", 0.7561, 0.6817, 0.5073], ["O", 0.8178, 0.9923, 0.6265], ["Ba", 0.3612, 0.858, 0.5864], ["Ba", 0.6863, 0.4743, 0.6952], ["Ba", 0.9841, 0.2524, 0.8444], ["O", 0.9849, 0.6394, 0.8905], ["O", 0.4548, 0.0546, 0.6255], ["O", 0.4884, 0.9476, 0.3964], ["Ba", 0.0038, 0.4497, 0.9269], ["Ba", 0.8314, 0.7764, 0.9215], ["Ba", 0.1039, 0.7186, 0.672], ["O", 0.2683, 0.7705, 0.3983], ["Ba", 0.5149, 0.8081, 0.8571], ["O", 0.6281, 0.801, 0.7977], ["Ba", 0.8052, 0.3329, 0.5152], ["O", 0.4332, 0.3989, 0.6313], ["O", 0.2729, 0.987, 0.9556], ["Ba", 0.2663, 0.4908, 0.8516], ["O", 0.9451, 0.2618, 0.9686], ["Ba", 0.3649, 0.2793, 0.7692], ["O", 0.3431, 0.7062, 0.6431], ["O", 0.7731, 0.4722, 0.957], ["Ba", 0.0992, 0.557, 0.7684], ["Ba", 0.0271, 0.0562, 0.9302], ["O", 0.9783, 0.7017, 0.4839], ["O", 0.537, 0.1665, 0.7906], ["Ba", 0.2012, 0.1561, 0.5092], ["Ba", 0.5359, 0.5877, 0.7767], ["O", 0.6346, 0.1302, 0.9949], ["Ba", 0.829, 0.0179, 0.6904], ["O", 0.0155, 0.028, 0.3974], ["O", 0.973, 0.207, 0.4875], ["Ba", 0.7498, 0.5064, 0.4188], ["O", 0.3188, 0.6991, 0.878], ["O", 0.1217, 0.6168, 0.3682], ["O", 0.3133, 0.5123, 0.788], ["O", 0.4635, 0.7723, 0.962], ["O", 0.1379, 0.5142, 0.7017], ["Ba", 0.4743, 0.7149, 0.4243], ["Ba", 0.9847, 0.0779, 0.5863], ["Ba", 0.251, 0.9984, 0.4121], ["Ba", 0.3124, 0.2684, 0.9253], ["O", 0.9573, 0.1549, 0.7298], ["O", 0.8642, 0.8795, 0.3712], ["Ba", 0.0902, 0.7784, 0.8518], ["Ba", 0.4149, 0.5234, 0.5138], ["O", 0.5802, 0.0145, 0.8837], ["Ba", 0.674, 0.1749, 0.6223], ["O", 0.6661, 0.6742, 0.8828]]}, "structure_after_r2scan": {"lattice_angstrom": [[11.106, 0.0, 0.0], [0.0, 11.106, 0.0], [0.0, 0.0, 38.654]], "sites_fractional": [["Si", 0.9754, 0.9779, 0.3592], ["Ge", 0.2634, 0.2739, 0.3593], ["Si", 0.0236, 0.5167, 0.3602], ["Ge", 0.2315, 0.7371, 0.3554], ["Si", 0.5216, 0.0143, 0.3587], ["Ge", 0.7302, 0.2366, 0.3581], ["Si", 0.481, 0.4795, 0.3562], ["Ge", 0.7577, 0.7689, 0.3572], ["Si", 0.1191, 0.3761, 0.3234], ["Ge", 0.3747, 0.1227, 0.3254], ["Si", 0.1139, 0.8755, 0.3225], ["Ge", 0.3808, 0.6266, 0.3223], ["Si", 0.6176, 0.3725, 0.3218], ["Ge", 0.8791, 0.1257, 0.3237], ["Si", 0.6201, 0.8782, 0.3212], ["Ge", 0.8769, 0.6204, 0.3251], ["Si", 0.0021, 0.2495, 0.2875], ["Ge", 0.2452, 0.9999, 0.288], ["Si", 0.9982, 0.7463, 0.2872], ["Ge", 0.2468, 0.5006, 0.2872], ["Si", 0.4986, 0.245, 0.2871], ["Ge", 0.7488, 0.0026, 0.2867], ["Si", 0.5026, 0.7505, 0.2865], ["Ge", 0.7464, 0.4993, 0.2878], ["Si", 0.1223, 0.125, 0.2514], ["Ge", 0.3778, 0.375, 0.2514], ["Si", 0.1223, 0.625, 0.2514], ["Ge", 0.3778, 0.875, 0.2514], ["Si", 0.6223, 0.125, 0.2514], ["Ge", 0.8778, 0.375, 0.2514], ["Si", 0.6223, 0.625, 0.2514], ["Ge", 0.8778, 0.875, 0.2514], ["Si", 0.0027, 0.0, 0.2155], ["Ge", 0.2472, 0.25, 0.2155], ["Si", 0.0027, 0.5, 0.2155], ["Ge", 0.2472, 0.75, 0.2155], ["Si", 0.5027, 0.0, 0.2155], ["Ge", 0.7472, 0.25, 0.2155], ["Si", 0.5027, 0.5, 0.2155], ["Ge", 0.7472, 0.75, 0.2155], ["Si", 0.1223, 0.375, 0.1796], ["Ge", 0.3778, 0.125, 0.1796], ["Si", 0.1223, 0.875, 0.1796], ["Ge", 0.3778, 0.625, 0.1796], ["Si", 0.6223, 0.375, 0.1796], ["Ge", 0.8778, 0.125, 0.1796], ["Si", 0.6223, 0.875, 0.1796], ["Ge", 0.8778, 0.625, 0.1796], ["Si", 0.0027, 0.25, 0.1437], ["Ge", 0.2472, 0.0, 0.1437], ["Si", 0.0027, 0.75, 0.1437], ["Ge", 0.2472, 0.5, 0.1437], ["Si", 0.5027, 0.25, 0.1437], ["Ge", 0.7472, 0.0, 0.1437], ["Si", 0.5027, 0.75, 0.1437], ["Ge", 0.7472, 0.5, 0.1437], ["Si", 0.1223, 0.125, 0.1077], ["Ge", 0.3778, 0.375, 0.1077], ["Si", 0.1223, 0.625, 0.1077], ["Ge", 0.3778, 0.875, 0.1077], ["Si", 0.6223, 0.125, 0.1077], ["Ge", 0.8778, 0.375, 0.1077], ["Si", 0.6223, 0.625, 0.1077], ["Ge", 0.8778, 0.875, 0.1077], ["Si", 0.0062, 0.9958, 0.0734], ["Ge", 0.2479, 0.2506, 0.0716], ["Si", 0.9984, 0.5046, 0.0716], ["Ge", 0.2529, 0.7476, 0.0716], ["Si", 0.5017, 0.0004, 0.071], ["Ge", 0.7491, 0.25, 0.0724], ["Si", 0.5013, 0.5003, 0.0717], ["Ge", 0.7467, 0.7503, 0.0716], ["Si", 0.1174, 0.3759, 0.0373], ["Ge", 0.3834, 0.1323, 0.0347], ["Si", 0.129, 0.8764, 0.0372], ["Ge", 0.3815, 0.6234, 0.0338], ["Si", 0.6262, 0.3793, 0.0368], ["Ge", 0.8847, 0.1216, 0.0392], ["Si", 0.6194, 0.8706, 0.0351], ["Ge", 0.8802, 0.6343, 0.0342], ["Si", 0.0181, 0.2306, 0.004], ["Ge", 0.2372, 0.0197, 0.0001], ["Si", 0.0271, 0.7434, 0.0007], ["Ge", 0.2287, 0.5104, 0.0003], ["Si", 0.5321, 0.2381, 0.0011], ["Ge", 0.7453, 0.0101, 0.003], ["Si", 0.5227, 0.7281, 0.9976], ["Ge", 0.7363, 0.518, 0.9998], ["O", 0.6309, 0.5042, 0.4721], ["O", 0.4156, 0.3668, 0.8805], ["Ba", 0.2761, 0.2145, 0.6037], ["O", 0.4443, 0.7378, 0.7247], ["Ba", 0.0623, 0.0336, 0.7496], ["O", 0.839, 0.5277, 0.544], ["O", 0.0838, 0.2584, 0.903], ["Ba", 0.3318, 0.5539, 0.6938], ["O", 0.9816, 0.4737, 0.3981], ["O", 0.7052, 0.7419, 0.3993], ["Ba", 0.5166, 0.9942, 0.943], ["O", 0.7548, 0.3525, 0.8817], ["O", 0.9334, 0.9342, 0.8834], ["O", 0.3391, 0.3345, 0.5016], ["Ba", 0.4693, 0.9724, 0.7621], ["O", 0.9484, 0.8724, 0.7144], ["O", 0.2471, 0.6444, 0.5594], ["Ba", 0.9585, 0.9459, 0.4875], ["O", 0.0251, 0.4425, 0.8234], ["Ba", 0.4874, 0.5974, 0.6059], ["Ba", 0.0148, 0.6854, 0.5454], ["O", 0.5848, 0.0474, 0.7112], ["O", 0.8717, 0.8865, 0.5485], ["Ba", 0.2442, 0.7419, 0.939], ["Ba", 0.4201, 0.1919, 0.6899], ["O", 0.7726, 0.2746, 0.4003], ["Ba", 0.7138, 0.2514, 0.7601], ["O", 0.7338, 0.5332, 0.7563], ["O", 0.33, 0.5857, 0.4563], ["Ba", 0.7868, 0.7542, 0.7561], ["Ba", 0.5758, 0.2172, 0.8513], ["O", 0.0015, 0.8114, 0.9651], ["O", 0.5646, 0.7848, 0.5653], ["O", 0.6227, 0.6713, 0.6503], ["Ba", 0.1199, 0.6474, 0.4392], ["O", 0.1758, 0.9987, 0.4714], ["O", 0.1137, 0.6271, 0.9908], ["Ba", 0.5662, 0.503, 0.9149], ["O", 0.7637, 0.3313, 0.6589], ["O", 0.2732, 0.1129, 0.7367], ["Ba", 0.6601, 0.9775, 0.5399], ["O", 0.1293, 0.1418, 0.9916], ["O", 0.6261, 0.6316, 0.9855], ["O", 0.5388, 0.5304, 0.3911], ["Ba", 0.7647, 0.944, 0.8367], ["O", 0.2282, 0.2409, 0.4025], ["Ba", 0.8202, 0.561, 0.8415], ["O", 0.4674, 0.3983, 0.7253], ["O", 0.18, 0.0477, 0.5683], ["Ba", 0.4869, 0.8524, 0.67], ["O", 0.7737, 0.9908, 0.9586], ["Ba", 0.1813, 0.5292, 0.6124], ["Ba", 0.9875, 0.3385, 0.6826], ["Ba", 0.8636, 0.4317, 0.6028], ["O", 0.9322, 0.7401, 0.8046], ["O", 0.753, 0.2124, 0.5652], ["O", 0.6962, 0.9142, 0.4792], ["Ba", 0.7716, 0.7796, 0.607], ["Ba", 0.4183, 0.3801, 0.4425], ["O", 0.5046, 0.2785, 0.9619], ["Ba", 0.7459, 0.2458, 0.9379], ["Ba", 0.7203, 0.9801, 0.4219], ["O", 0.9703, 0.6441, 0.6175], ["O", 0.6213, 0.1184, 0.3685], ["Ba", 0.9985, 0.2467, 0.4231], ["O", 0.2529, 0.4787, 0.9563], ["O", 0.3767, 0.3861, 0.3688], ["O", 0.7914, 0.1447, 0.812], ["O", 0.057, 0.3074, 0.6172], ["Ba", 0.7338, 0.6852, 0.5041], ["O", 0.7851, 0.9998, 0.6253], ["Ba", 0.3199, 0.8642, 0.582], ["Ba", 0.6548, 0.4938, 0.6938], ["Ba", 0.9472, 0.2551, 0.8485], ["O", 0.9689, 0.6372, 0.891], ["O", 0.423, 0.0698, 0.6306], ["O", 0.4881, 0.9542, 0.3954], ["Ba", 0.0015, 0.4601, 0.9312], ["Ba", 0.815, 0.7723, 0.9226], ["Ba", 0.0624, 0.7397, 0.6719], ["O", 0.267, 0.7808, 0.3976], ["Ba", 0.4936, 0.8, 0.8578], ["O", 0.6022, 0.8169, 0.7987], ["Ba", 0.7809, 0.3354, 0.5109], ["O", 0.3747, 0.4136, 0.635], ["O", 0.268, 0.9874, 0.9561], ["Ba", 0.2371, 0.4957, 0.8537], ["O", 0.9449, 0.2658, 0.9701], ["Ba", 0.3379, 0.3041, 0.7724], ["O", 0.3126, 0.7188, 0.6393], ["O", 0.774, 0.471, 0.958], ["Ba", 0.0683, 0.5644, 0.7707], ["Ba", 0.0173, 0.0482, 0.9327], ["O", 0.9592, 0.7135, 0.4808], ["O", 0.5115, 0.1869, 0.7907], ["Ba", 0.1792, 0.1738, 0.5102], ["Ba", 0.5001, 0.6091, 0.7734], ["O", 0.6309, 0.1292, 0.9954], ["Ba", 0.8015, 0.0307, 0.6899], ["O", 0.0234, 0.033, 0.3948], ["O", 0.9524, 0.2053, 0.485], ["Ba", 0.7499, 0.5119, 0.4174], ["O", 0.2872, 0.713, 0.8784], ["O", 0.1256, 0.6192, 0.3673], ["O", 0.2861, 0.5322, 0.7919], ["O", 0.4638, 0.7794, 0.9627], ["O", 0.1001, 0.5406, 0.701], ["Ba", 0.4754, 0.7245, 0.4242], ["Ba", 0.9479, 0.0853, 0.5843], ["Ba", 0.2531, 0.0075, 0.4149], ["Ba", 0.294, 0.2686, 0.9273], ["O", 0.9264, 0.179, 0.7254], ["O", 0.8686, 0.8832, 0.3697], ["Ba", 0.071, 0.7871, 0.854], ["Ba", 0.3898, 0.5445, 0.5165], ["O", 0.5727, 0.0052, 0.8829], ["Ba", 0.6404, 0.1782, 0.6207], ["O", 0.6554, 0.6724, 0.8818]]}, "definitions": "The barrier for holes is the channel's valence edge less the insulator's, and that for electrons is the insulator's conduction edge less the channel's. By our own rule, the glass's valence edge passes over one filled level for every 20 anions, which in oxides usually puts it 0.2 to 0.7 eV under the highest, and with nitrogen can put it further. Its conduction edge passes over up to as many empty levels that are spread over fewer than ten atoms.", "run_times": ["r²SCAN and HSE06 on the channel's crystal in our DFT code (8 atoms): 40 s on 16 vCPUs (AMD EPYC).", "melt, quench and vibrations of the glass with PET-MAD, 6 runs (88 atoms): 935 to 1,506 s each on 4 vCPUs (AMD EPYC).", "r²SCAN relaxation of the glass in our DFT code, 6 runs (88 atoms): 201 to 2,735 s each on 16 vCPUs (AMD EPYC, Intel Xeon).", "levels of the glass in our DFT code, once with HSE06 and twice with dielectric-dependent PBE0, 6 runs (88 atoms): 299 to 526 s each on 16 vCPUs (AMD EPYC, Intel Xeon).", "melt and quench of the insulator on the channel with PET-MAD, 10 runs (206 atoms): 515 to 1,121 s each on 16 vCPUs (AMD EPYC, Intel Xeon).", "r²SCAN relaxation of the stack in our DFT code, 10 runs (206 atoms): 243 to 669 s each on 16 vCPUs (AMD EPYC, Intel Xeon)."]}